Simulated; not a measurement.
{"formula": "Ba2BiScO6", "space_group": "Fm-3m", "property": "refractive index and optical absorption", "method": {"name": "r²SCAN by independent particles, moved to HSE06's gap, without excitons, local fields, phonons or spin–orbit coupling", "program": "dft", "known_error": "In our tests on 54 crystals with direct gaps over 1.2 eV, it missed the refractive index measured below the gap by 3% on average, while Abbe numbers were about a quarter too high, and absorption near the edge was often only half the measured."}, "notes": ["If p, d or f levels of Bi form a band edge, spin–orbit coupling mixes them, which can brighten a weak or forbidden transition, though not one that parity forbids.", "The onsets share the error of HSE06's gap. In our tests on 150 semiconductors to which it gave 1 to 4 eV, HSE06 missed the measured gap by 0.3 eV on average, and was up to about 1 eV too narrow in ionic ones.", "The remaining notes are on the crystal's structure and ground state.", "The gap in r²SCAN is typically 20 to 30% too narrow, by our tests."], "values": {"refractive_index_at_long_wavelengths": 2.07, "electronic_permittivity": 4.27, "refractive_index_at_589_nm": 2.12, "abbe_number": 25, "onset_of_direct_absorption_at_1_per_μm_eV": 3.98, "onset_above_band_gap_eV": 0.52, "onset_of_direct_absorption_at_10_per_μm_eV": 4.35, "direct_absorption_at_589_nm_per_μm": 0, "efficiency_of_an_ideal_solar_cell_0.5_μm_thick_by_direct_absorption_percent": 0.0}, "structure": {"cell": {"a": 8.383}, "sites": [["Ba", "8c", 0.25, 0.25, 0.25], ["Bi", "4a", 0, 0, 0], ["Sc", "4b", 0.5, 0.5, 0.5], ["O", "24e", 0.2499, 0, 0]], "relaxed_in": "r²SCAN", "starting_structure": "a calculated one from the Alexandria database"}, "ground_state": {"method": "r²SCAN", "program": "dft", "energy_above_hull_meV_per_atom": 0, "magnetic_order": "none"}, "notes_on_the_results": {"notes": ["Every transition is moved up by 1.06 eV, which makes the least direct gap 3.48 eV, as in HSE06. That is also its band gap, to within 0.02 eV.", "The transition across r²SCAN's least direct gap, at X, is forbidden or nearly so: its Kane energy 2|p|²/m is under 0.01 eV. The first transition at that point whose mean Kane energy is 1 eV or more lies 1.04 eV higher.", "Direct absorption that is under 1 per μm, but can still matter in a thick piece, begins at the least direct gap of 3.48 eV.", "Up to 10 eV, the mean ε₂, smoothed, has peaks of 4.3 at 4.7 eV, 7.8 at 7.6 eV and 5.5 at 9.6 eV."]}, "run_times": {"this_property": ["HSE06 single point (10 atoms, 4×4×4 k-mesh): 11 s on 16 vCPUs (AMD EPYC).", "r²SCAN single point with independent-particle optics, 2 runs (10 atoms, 5×5×5 k-mesh): 6 s (1 k-point for the optics, 31 empty bands) and 1.9 min (47 empty bands) on 4 vCPUs (AMD EPYC).", "Together these used 11 vCPU-minutes."]}}